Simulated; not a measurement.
{"formula": "Ta3W", "space_group": "P2/m", "property": "Bader charges", "method": {"name": "r²SCAN, with Bader's analysis of the density", "program": "our DFT code", "known_error": "In our tests on over 100 crystals, our DFT code's and VASP's mean charges of an element differed by 0.01 e in the median, and by about 0.3 e at most, in perchlorates, where our DFT code's match a calculation with all the electrons."}, "notes": ["A Bader charge is not an oxidation state: in a salt it's usually smaller, and in an alloy it also counts how the atoms share the space.", "Our own script averages the atoms' charges, and gives any maximum of the density on a bond between two like atoms of a non-metal or metalloid to those atoms.", "Electrons between the atoms, as in an electride, count as an atom's unless the density has a maximum there.", "The values leave out spin–orbit coupling."], "caution": "The crystal's structure or ground state is in some doubt; see the notes after the results.", "values": {"mean_charges_e": {"Ta": 0.25, "W": -0.74}, "mean_basin_volumes_Å3": {"Ta": 16.7, "W": 19.6}}, "structure": {"cell": {"a": 2.842, "b": 4.609, "c": 5.402, "beta": 100.31}, "sites": [["Ta", "1a", 0, 0, 0], ["Ta", "2n", 0.2647, 0.5, 0.7461], ["W", "1g", 0.5, 0, 0.5]], "relaxed_in": "r²SCAN", "starting_structure": "a calculated one from the Alexandria database"}, "ground_state": {"method": "r²SCAN", "program": "our DFT code", "energy_above_hull_meV_per_atom": 28, "magnetic_order": "none"}, "notes_on_the_results": {"notes": ["The remaining notes are on the crystal's structure and ground state.", "The crystal lies 28 meV per atom above another structure of this formula, one from Alexandria in space group Immm."]}, "run_times": {"this_property": ["Our DFT code, r²SCAN single point with Bader charges (4 atoms, 3,040 k-points): 16 s on 16 vCPUs (AMD EPYC)."]}}